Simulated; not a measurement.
{"formula": "LaSc3Se6", "space_group": "P2_1/m", "property": "orbital make-up of the electronic states", "method": {"name": "r²SCAN, with Löwdin's projections of the states", "program": "our DFT code", "known_error": "In our tests on 61 crystals, our DFT code and VASP agreed within 0.05 eV on a centre and 1 point on a share nine times in ten, but another choice of orbitals often changes a share by 10 to 60% of itself, and typically moves a centre by 0.1 eV, or by 0.3 for an early metal's d and 0.7 for a metal's p."}, "notes": ["Our DFT code projects the states on free atoms' orbitals, made orthogonal by Löwdin's method, and our own script averages over energy, so counts and shares are approximate.", "A shell's centre is the mean energy of the middle 80% of its filled states, over all its element's atoms, and its marks are the means around their 10% and 90% points. Its count includes its share of the bonds, so a formally empty shell has one too.", "The shares of the highest filled and the lowest empty state are means over any states that are degenerate with them. Those within 0.3 eV can differ, since a flatter band nearby can outweigh that state.", "The rest of the states lies in shells that aren't named, such as most elements' outer s, or in no orbital, as between the atoms. Most metals' empty p shells aren't projected on, so their neighbours' counts and shares take in part of that weight.", "The d shells of La and Sc are wide enough to take in part of the neighbours' states, so their weight in the filled states can be too high.", "The f shell of La is empty in the free atom, so its count is mixed in from other states, and its weight in the filled states depends much on the projection.", "r²SCAN puts the empty f levels of La too low, so their share of the lowest empty states can be too high.", "These states are calculated without spin–orbit coupling, which would split Se 4p."], "structure": {"cell": {"a": 11.262, "b": 3.996, "c": 11.454, "beta": 109.63}, "sites": [["La", "2e", 0.0533, 0.25, 0.2013], ["Sc", "2e", 0.1601, 0.25, 0.5905], ["Sc", "2e", 0.4478, 0.25, 0.3374], ["Sc", "2e", 0.6788, 0.25, 0.9974], ["Se", "2e", 0.1268, 0.25, 0.9662], ["Se", "2e", 0.3892, 0.25, 0.5555], ["Se", "2e", 0.4769, 0.25, 0.1132], ["Se", "2e", 0.7226, 0.25, 0.7661], ["Se", "2e", 0.7948, 0.25, 0.2508], ["Se", "2e", 0.9183, 0.25, 0.5851]], "relaxed_in": "r²SCAN", "starting_structure": "a calculated one from the Alexandria database"}, "values": {"filled_shells": {"La 5d": {"electrons_per_atom": 1.8, "centre_eV": null, "lower_mark_eV": null, "upper_mark_eV": -1.3}, "La 4f": {"electrons_per_atom": 0.2, "centre_eV": -1.87, "lower_mark_eV": -3.5, "upper_mark_eV": -0.8}, "Sc 3d": {"electrons_per_atom": 1.6, "centre_eV": null, "lower_mark_eV": null, "upper_mark_eV": -1.2}, "Se 4p": {"electrons_per_atom": 4.7, "centre_eV": -2.62, "lower_mark_eV": -4.2, "upper_mark_eV": -1.1}}, "shares_within_0.3_eV_of_the_valence_band_top_percent": {"Se 4p": 90, "Sc 3d": 5, "La 4f": 1, "La 5d": 1, "the rest": 3}, "shares_within_0.3_eV_of_the_conduction_band_bottom_percent": {"Sc 3d": 55, "La 5d": 27, "Se 4p": 10, "La 4f": 3, "the rest": 5}, "shares_of_the_highest_filled_state_percent": {"Se 4p": 94, "Sc 3d": 2, "La 5d": 1, "the rest": 3}, "shares_of_the_lowest_empty_state_percent": {"Sc 3d": 50, "La 5d": 29, "Se 4p": 13, "La 4f": 2, "the rest": 6}}, "ground_state": {"method": "r²SCAN", "program": "our DFT code", "energy_above_hull_meV_per_atom": 36, "magnetic_order": "none"}, "notes_on_the_results": {"notes": ["Part of La 5d lies far down, among the s bands, which pull its lower mark down to −11.9 eV, and can pull its centre too, which comes out at −3.72 eV, so neither is given as a value.", "Part of Sc 3d lies far down, among the s bands, which pull its lower mark down to −8.4 eV, and can pull its centre too, which comes out at −2.71 eV, so neither is given as a value.", "Energies are from the valence-band top, and states are counted down to −12 eV, or −17 for La 5d, Sc 3d and Se 4p. A shell may have gaps between its marks, so its centre is a mean and needn't be a level. Weight in a distant band can pull a mark far out, and the centre too.", "The remaining notes are on the crystal's structure and ground state.", "At its size, the gap in r²SCAN is typically 20 to 40% too narrow, by our tests, and can be under half the real one."]}, "run_times": {"this_property": ["Our DFT code, r²SCAN single point with density of states (20 atoms, 72 k-points, 504-point k-mesh for the density of states): 94 s on 16 vCPUs (AMD EPYC)."]}}